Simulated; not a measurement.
{"formula": "BaPr2ZnS5", "space_group": "I4/mcm", "property": "elastic stiffness", "method": {"name": "r²SCAN, from the stresses under strains of about 1% with the atoms relaxed, at 0 K", "program": "our DFT code", "known_error": "In our tests of r²SCAN on semiconductors and insulators without moments, the bulk modulus was typically 6% from the measured one (167 crystals), and the shear modulus 4%, mostly too high (57)."}, "notes": ["The constants are the independent ones, in Voigt's notation, with x along a and y in the plane of a and b.", "The first three moduli are a polycrystal's, as Hill's means of Reuss's and Voigt's bounds, and they give the sound speeds and the Debye temperature. The hydrostatic bulk modulus is a single crystal's, in the limit of zero pressure. The minimum conductivity is Cahill's estimate of what vibrations alone would carry in the same solid fully disordered, at high temperature, and isn't the crystal's.", "An elastically stable crystal can still have unstable vibrations.", "With 4f held in the core, any softening from those electrons' order or their response to a strain is left out. In our tests on 19 such crystals of trivalent lanthanides, eight of them elements, the bulk modulus was typically 4% from the measured one.", "The remaining notes are on the crystal's structure and ground state.", "Pr is calculated as trivalent, with its 4f electrons held in the core, so their moment and levels are left out. Its PAW file is pslibrary's, regenerated with an added f projector that was set by agreement with VASP.", "The gap in r²SCAN is typically 20 to 30% too narrow, by our tests."], "structure": {"cell": {"a": 7.947, "c": 13.659}, "sites": [["Ba", "4a", 0, 0, 0.25], ["Pr", "8h", 0.1621, 0.6621, 0], ["Zn", "4b", 0, 0.5, 0.25], ["S", "4c", 0, 0, 0], ["S", "16l", 0.1488, 0.6488, 0.3646]], "relaxed_in": "r²SCAN", "starting_structure": "a measured one from the Crystallography Open Database"}, "values": {"bulk_modulus_GPa": 65.8, "shear_modulus_GPa": 36.4, "young_modulus_GPa": 92.3, "poisson_ratio": 0.27, "elastically_stable": true, "elastic_constants_GPa": {"C11": 106, "C12": 47.2, "C13": 41.0, "C33": 121, "C44": 36.9, "C66": 41.1}, "density_g_per_cm3": 4.96, "hydrostatic_bulk_modulus_GPa": 65.8, "bulk_modulus_bounds_GPa": [65.8, 65.8], "shear_modulus_bounds_GPa": [36.2, 36.7], "universal_anisotropy_index": 0.06, "bulk_over_shear_modulus": 1.81, "young_moduli_along_x_y_z_GPa": [80.6, 80.6, 99.4], "linear_compressibilities_along_x_y_z_per_TPa": [5.25, 5.25, 4.69], "longitudinal_sound_speed_km_per_s": 4.8, "transverse_sound_speed_km_per_s": 2.71, "mean_sound_speed_km_per_s": 3.01, "debye_temperature_K": 311, "minimum_lattice_thermal_conductivity_W_per_m_K": 0.68}, "ground_state": {"method": "r²SCAN", "program": "our DFT code", "energy_above_hull_meV_per_atom": 5, "magnetic_order_without_4f_moments": "none"}, "run_times": {"this_property": ["Our DFT code, r²SCAN relaxation in a fixed cell for the elastic constants, 5 runs (18 atoms, 75 k-points): from 10 s (1 step) to 36 s (5 steps) on 16 vCPUs (AMD EPYC), summing to 1.9 min."]}}